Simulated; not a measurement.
{"formula": "Sc2MnZn", "space_group": "P4/mmm", "property": "magnetic moments under pressure", "method": {"name": "r²SCAN, from cells of slightly less and more volume with the shape and atoms relaxed, at 0 K", "program": "dft", "known_error": "In our tests of r²SCAN on three strongly magnetic metals, the net moment's fall with pressure was within 12% of the measured one in two of them, but three times too small in YFe₂, and in 29 crystals whose d ln m/d ln V was 1 or more, another meta-GGA found no magnetic order in half, and typically differed by a factor of two in the rest."}, "notes": ["The remaining notes are on the crystal's structure and ground state.", "r²SCAN can give a metal moments that are too large, or that the real one lacks, and can choose the wrong order."], "values": {"log_moment_slope_with_log_volume": 0.57, "hydrostatic_bulk_modulus_GPa": 69.7}, "structure": {"cell": {"a": 3.352, "c": 6.755}, "sites": [["Sc", "2g", 0, 0, 0.2502], ["Mn", "1c", 0.5, 0.5, 0], ["Zn", "1d", 0.5, 0.5, 0.5]], "relaxed_in": "r²SCAN", "starting_structure": "a calculated one from the Alexandria database"}, "ground_state": {"method": "r²SCAN", "program": "dft", "energy_above_hull_meV_per_atom": 41, "magnetic_order": "ferromagnetic"}, "notes_on_the_results": {"notes": ["With 2% less and more volume (steps of 0.02 in ln V), and the shape and atoms relaxed, in the same magnetic order, the pressure changes by +1.44 and −1.35 GPa, which is a bulk modulus of 69.7 GPa. Each 1% of volume changes a by 0.37% and c by 0.26%.", "The integral of the spin density's size, which is 1.25 μB per atom, changes by −1.20% when squeezed and by +1.10% when stretched, so d ln m/d ln V is 0.57. The net moment changes by −0.057 and +0.055 μB per formula unit."]}, "run_times": {"this_property": ["r²SCAN relaxation in a fixed cell, 5 runs (4 atoms, 2,744 k-points, spin-polarised): from 6 s (1 step) to 25 s (3 steps) on 16 vCPUs, summing to 92 s."]}}